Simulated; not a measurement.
{"formula": "La6IrPt2Br3", "space_group": "C2/m", "property": "electric field gradients and quadrupole couplings", "method": {"name": "r²SCAN+rVV10", "program": "dft", "known_error": "These runs use's own PAW data, which differ from the ground state's."}, "notes": ["The gradients are for atoms at rest. Vzz is the tensor's principal value of largest size. A coupling is the size of eQVzz/h, for the isotope's tabulated quadrupole moment Q (Stone, IAEA, INDC(NDS)-0833, 2021). A site's number counts its element's sites in the structure's order.", "Spin–orbit coupling is left out, which can move the gradients at and beside Ir and Pt. In our tests it moved some heavy elements' by next to nothing, and Bi's in Bi₂Se₃ by over half."], "structure": {"cell": {"a": 7.417, "b": 12.533, "c": 8.173, "beta": 108.1}, "sites": [["La", "4i", 0.2642, 0, 0.7997], ["La", "8j", 0.2254, 0.1628, 0.2005], ["Ir", "2a", 0, 0, 0], ["Pt", "4g", 0, 0.3333, 0], ["Br", "2d", 0, 0.5, 0.5], ["Br", "4h", 0, 0.1666, 0.5]], "relaxed_in": "r²SCAN+rVV10", "starting_structure": "a calculated one from the Alexandria database"}, "values": {"sites": {"La1": {"Vzz_1e21_V_per_m2": -1.5, "asymmetry": 0.45, "isotope": "139La", "quadrupole_coupling_size_MHz": 7.45, "highest_NQR_line_MHz": 1.56}, "La2": {"Vzz_1e21_V_per_m2": -3.38, "asymmetry": 0.56, "isotope": "139La", "quadrupole_coupling_size_MHz": 16.9, "highest_NQR_line_MHz": 3.49}, "Ir": {"Vzz_1e21_V_per_m2": -22.3, "asymmetry": 0.62, "Vzz_axis": "at 81° to its shortest bond (to La)", "isotope": "191Ir", "quadrupole_coupling_size_MHz": 439, "highest_NQR_line_MHz": 233}, "Pt": {"Vzz_1e21_V_per_m2": null}, "Br1": {"Vzz_1e21_V_per_m2": 1.44, "asymmetry": 0.77, "isotope": "79Br", "quadrupole_coupling_size_MHz": 10.8, "highest_NQR_line_MHz": 5.89}, "Br2": {"Vzz_1e21_V_per_m2": -0.81, "asymmetry": 0.55, "isotope": "79Br", "quadrupole_coupling_size_MHz": 6.07, "highest_NQR_line_MHz": 3.19}}}, "ground_state": {"method": "r²SCAN+rVV10", "program": "dft", "energy_above_hull_meV_per_atom": 0, "magnetic_order": "none"}, "notes_on_the_results": {"notes": ["In 10²¹ V/m², Vzz comes out as −24.2 (asymmetry 0.56) at Pt. That isn't given as a value, since it's what is left of large parts that cancel, on which our codes have disagreed.", "By Löwdin's projections in the DFT code, Ir's d orbitals hold 8.03 electrons, and dxy + dx²−y² − (dxz + dyz)/2 − dz² is −0.02, with z along the axis of Vzz. These counts move charge from anions to cations, so they compare only between sites with like neighbours, and to about 0.03 electron. A positive imbalance makes Vzz more positive, but uneven p orbitals, which aren't counted, often outweigh it.", "The gradient at Ir is less sure than the known error says.", "At La1, La2, Br1 and Br2, a coarser mesh of k-points may change the gradient by up to a quarter, or by 0.04 × 10²¹ V/m² where it is small."]}, "run_times": {"this_property": ["r²SCAN+rVV10 single point with electric field gradients (12 atoms, 567 k-points): 4.0 min on 4 vCPUs (Intel Xeon).", "r²SCAN+rVV10 single point with electric field gradients on a coarser k-mesh as a check (12 atoms, 294 k-points): 2.8 min on 4 vCPUs (Intel Xeon).", "r²SCAN+rVV10 single point (12 atoms, 294 k-points): 33 s on 16 vCPUs (Intel Xeon).", "Together these used 36 vCPU-minutes."]}}